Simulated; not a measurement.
{"formula": "Lu2CoGe2", "space_group": "C2/m", "property": "orbital make-up of the electronic states", "method": {"name": "r²SCAN, with Löwdin's projections of the states", "program": "our DFT code", "known_error": "In our tests on 61 crystals, our DFT code and VASP agreed within 0.05 eV on a centre and 1 point on a share nine times in ten, but another choice of orbitals often changes a share by 10 to 60% of itself, and typically moves a centre by 0.1 eV, or by 0.3 for an early metal's d and 0.7 for a metal's p."}, "notes": ["Our DFT code projects the states on free atoms' orbitals, made orthogonal by Löwdin's method, and our own script averages over energy, so counts and shares are approximate.", "A shell's centre is the mean energy of the middle 80% of its filled states, over all its element's atoms, and its marks are the means around their 10% and 90% points. Its count includes its share of the bonds, so a formally empty shell has one too.", "Energies are from the Fermi level, and states are counted down to −12 eV, or −17 for Lu 5d, Ge 4s and Ge 4p. A shell may have gaps between its marks, so its centre is a mean and needn't be a level. Weight in a distant band can pull a mark far out, and the centre too.", "Densities of states are of both spins, and are converged to about 5%, except beside narrow peaks and in dips. Those at the Fermi level are averaged over about 0.1 eV, so beside a steep edge they take in its tail.", "The rest of the states lies in shells that aren't named, such as most elements' outer s, or in no orbital, as between the atoms. Most metals' empty p shells aren't projected on, so their neighbours' counts and shares take in part of that weight.", "The d shell of Lu is wide enough to take in part of the neighbours' states, so its weight in the filled states and at the Fermi level can be too high.", "r²SCAN puts Lu's filled 4f levels too high, so their centre is too shallow.", "These states are calculated without spin–orbit coupling, which would split Lu 4f.", "The remaining notes are on the crystal's structure and ground state.", "r²SCAN puts the magnetic metals Cr, Fe and Co too low in energy beside many of their compounds, so one that has been made can seem unstable, most of all where that element is among its competing phases."], "caution": "The crystal's structure or ground state is in some doubt; see the notes after the results.", "structure": {"cell": {"a": 10.125, "b": 4.11, "c": 9.916, "beta": 117.24}, "sites": [["Lu", "4i", 0.0065, 0, 0.3331], ["Lu", "4i", 0.1888, 0, 0.116], ["Co", "4i", 0.2736, 0, 0.6572], ["Ge", "4i", 0.3444, 0, 0.4394], ["Ge", "4i", 0.4837, 0, 0.1215]], "relaxed_in": "r²SCAN", "starting_structure": "a calculated one from the Materials Project"}, "values": {"filled_shells": {"Lu 5d": {"electrons_per_atom": 2.2, "centre_eV": -2.82, "lower_mark_eV": -8.4, "upper_mark_eV": -0.5}, "Lu 4f": {"electrons_per_atom": 14.0, "centre_eV": -4.86, "lower_mark_eV": -5.0, "upper_mark_eV": -4.7}, "Co 3d": {"electrons_per_atom": 8.0, "centre_eV": -1.57, "lower_mark_eV": -3.1, "upper_mark_eV": -0.6}, "Ge 4s": {"electrons_per_atom": 1.3, "centre_eV": -9.12, "lower_mark_eV": -10.7, "upper_mark_eV": -5.4}, "Ge 4p": {"electrons_per_atom": 3.0, "centre_eV": -3.14, "lower_mark_eV": -5.8, "upper_mark_eV": -1.1}}, "states_at_the_fermi_level_per_eV_per_atom": 0.47, "mean_states_per_eV_per_atom_in_ranges_from_the_fermi_level": {"−1.5 to 0 eV": 0.93, "−0.3 to 0 eV": 0.54, "0 to 0.3 eV": 0.41, "0 to 1.5 eV": 0.5}, "shares_at_the_fermi_level_percent": {"Lu 5d": 40, "Co 3d": 37, "Ge 4p": 16, "Ge 4s": 1, "the rest": 5}, "states_at_the_fermi_level_per_eV_per_atom_of_its_element": {"Lu 5d": 0.47, "Lu 4f": 0.003, "Co 3d": 0.88, "Ge 4s": 0.012, "Ge 4p": 0.19}}, "ground_state": {"method": "r²SCAN", "program": "our DFT code", "energy_above_hull_meV_per_atom": 12, "magnetic_order": "antiferromagnetic", "kind_of_order_is_decided_in_this_method": false}, "notes_on_the_results": {"notes": ["Within 1.5 eV of the Fermi level the density of states, per eV and atom and averaged over about 0.1 eV, is highest (1.41) at −1.10 eV. It stays above half of that from −2.98 to −0.48 eV, which reaches beyond those 1.5 eV. Within 1.5 eV of the Fermi level it is lowest (0.23) at +1.10 eV.", "The remaining notes are on the crystal's structure and ground state.", "The magnetic order is undecided, since the lowest states are too close to rank with confidence. DFT often gives a metal weak moments that the real one lacks, so this one's may not be real."]}, "run_times": {"this_property": ["Our DFT code, r²SCAN single point with density of states (20 atoms, 144 k-points, 1,024-point k-mesh for the density of states, spin-polarised): 14 min on 16 vCPUs (AMD EPYC)."]}}